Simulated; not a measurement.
{"formula": "Zn2InTeO6", "space_group": "C2/c", "property": "Bader charges", "method": {"name": "r²SCAN, with Bader's analysis of the density", "program": "our DFT code", "known_error": "In our tests on over 100 crystals, our DFT code's and VASP's mean charges of an element differed by 0.01 e in the median, and by about 0.3 e at most, in perchlorates, where our DFT code's match a calculation with all the electrons."}, "notes": ["A Bader charge is not an oxidation state: in a salt it's usually smaller, and in an alloy it also counts how the atoms share the space.", "Our own script averages the atoms' charges, and gives any maximum of the density on a bond between two like atoms of a non-metal or metalloid to those atoms.", "The values leave out spin–orbit coupling.", "The remaining notes are on the crystal's structure and ground state.", "The gap of an oxide of Zn, Cd, In or tetravalent Sn in r²SCAN is often half the real one.", "r²SCAN can choose the wrong magnetic order, or give one to a crystal that really has none."], "caution": "The crystal's structure or ground state is in some doubt; see the notes after the results.", "values": {"mean_charges_e": {"Zn": 1.34, "In": 1.96, "Te": 2.81, "O": -1.24}, "mean_basin_volumes_Å3": {"Zn": 10.9, "In": 11.8, "Te": 11.4, "O": 13.6}}, "structure": {"cell": {"a": 9.806, "b": 9.432, "c": 5.549, "beta": 98.74}, "sites": [["Zn", "8f", 0.1839, 0.0929, 0.3093], ["In", "4e", 0, 0.4101, 0.25], ["Te", "4e", 0, 0.7781, 0.25], ["O", "8f", 0.1063, 0.2427, 0.0911], ["O", "8f", 0.1134, 0.4091, 0.6202], ["O", "8f", 0.1276, 0.0864, 0.6385]], "relaxed_in": "r²SCAN", "starting_structure": "a calculated one from the Alexandria database"}, "ground_state": {"method": "r²SCAN", "program": "our DFT code", "energy_above_hull_meV_per_atom": 119, "magnetic_order": "antiferromagnetic"}, "notes_on_the_results": {"notes": ["The remaining notes are on the crystal's structure and ground state.", "By the formula's charges, its Te has a partly filled s shell, so in the real crystal those ions may split into two valences, and have no moments. In our tests the lowest forms of BaBiO₃, SrBiO₃ and BiO₂ had two Bi sites and no moments."]}, "run_times": {"this_property": ["Our DFT code, r²SCAN single point with Bader charges (20 atoms, 160 k-points, spin-polarised): 82 s on 16 vCPUs (Intel Xeon)."]}}